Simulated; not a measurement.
{"formula": "TaS2", "space_group": "R3m", "property": "magnetic ordering temperature, exchange couplings and magnons", "method": {"name": "r²SCAN linear response, with a classical Monte Carlo", "program": "The DFT code and UppASD 6.0.2"}, "notes": ["These values belong to the calculated collinear order, which may well not be the real one, and another order would have others.", "The spins are turned slightly, with all the electrons free to relax, and the energy is mapped on E = −Σ J e·e over pairs of unit vectors, so a positive J favours parallel spins.", "The Curie–Weiss temperature is much rougher than an ordering temperature, and can have the wrong sign where couplings compete.", "A coupling's neighbours are the number of such pairs that an atom of its first site has, on average.", "With the same couplings, quantum spins S would have mean-field and Curie–Weiss temperatures (S + 1)/S times as large as these classical ones.", "The values leave out spin–orbit coupling.", "The remaining notes are on the crystal's structure and ground state.", "The magnetic orders were compared without spin–orbit coupling, which is strong on Ta, and can change which is lowest.", "r²SCAN+rVV10 can choose the wrong magnetic order, or give one to a crystal that really has none."], "caution": "Some of these results are doubtful; see the notes after them.", "values": {"neel_temperature_K": 165, "mean_field_temperature_K": 299, "curie_weiss_temperature_K": 47, "model_keeps_the_order": true, "magnon_bandwidth_meV": null, "mean_spins_with_what_they_induce_μB": {"Ta": 1.14}, "chief_couplings": [{"pair": "Ta–Ta", "distance_Å": 3.32, "neighbours": 2, "spins": "parallel", "J_meV": 27.3}, {"pair": "Ta–Ta", "distance_Å": 5.76, "neighbours": 2, "spins": "opposed", "J_meV": 1.1}, {"pair": "Ta–Ta", "distance_Å": 6.65, "neighbours": 2, "spins": "parallel", "J_meV": -8.1}, {"pair": "Ta–Ta", "distance_Å": 6.65, "neighbours": 4, "spins": "opposed", "J_meV": -3.0}, {"pair": "Ta–Ta", "distance_Å": 7.98, "neighbours": 4, "spins": "parallel", "J_meV": 0.16}, {"pair": "Ta–Ta", "distance_Å": 7.98, "neighbours": 4, "spins": "opposed", "J_meV": 0.07}, {"pair": "Ta–Ta", "distance_Å": 8.79, "neighbours": 4, "spins": "opposed", "J_meV": -4.6}, {"pair": "Ta–Ta", "distance_Å": 11.51, "neighbours": 2, "spins": "parallel", "J_meV": -2.0}, {"pair": "Ta–Ta", "distance_Å": 11.51, "neighbours": 4, "spins": "opposed", "J_meV": -0.1}]}, "structure": {"cell": {"a": 3.323, "c": 18.478}, "sites": [["Ta", "3a", 0, 0, 0], ["S", "3a", 0, 0, 0.2491], ["S", "3a", 0, 0, 0.4178]], "relaxed_in": "r²SCAN+rVV10", "starting_structure": "a calculated one from the Materials Project"}, "ground_state": {"method": "r²SCAN+rVV10", "program": "dft", "energy_above_hull_meV_per_atom": 0, "magnetic_order": "antiferromagnetic"}, "notes_on_the_results": {"notes": ["In this calculation it is an insulator, with a gap of 0.18 eV. That is judged on a k-mesh, between whose points so narrow a gap may close. The moment on Ta (0.16 μB) counts as induced, and not as a spin. Induced moments are by Hirshfeld's partitioning.", "All of one atom's couplings add up to: Ta +61.4 meV. In such a sum each counts as positive where it favours this order. The model fades them out between 7 and 14 Å, and each sum is of the faded ones, though the chief couplings are given whole. Pairs that the crystal's symmetry relates have different couplings in this order, which no Heisenberg model on a rigid lattice would give. The couplings are therefore averaged, and then add up to: Ta +75.9 meV. In the model, parallel spins lie 32 meV per spin above this order, with the structure held.", "Cooled in UppASD, the model ends in another collinear order, 0.62 meV per spin below this order. That gain is only 1.6% of the cooled state's energy. In that state the Ta–Ta pairs at 6.45 Å that are opposed in this order have a mean cosine of +1.00, and the Ta–Ta pairs at 7.98 Å that are opposed in this order have a mean cosine of +1.00. It differs only in how its layers are stacked, so it counts as the same. That is for the averaged couplings. With those that were calculated, a small turn lowers this order's energy. But the DFT code, with all the couplings that its k-mesh gives and none faded out, warned that the order is unstable. So it is doubtful that the order holds, though the model keeps it.", "In one direction its order has next to no stiffness, since its layers or chains are hardly coupled or since couplings cancel, and a lone layer or chain of such spins never quite orders. So the Monte Carlo's figure is only an estimate: the temperature at which the order spreads across the finite sample that was simulated, or across one of its layers. Whether and where the real crystal orders would depend on its anisotropy and on quantum fluctuations, which are left out.", "Since this order isn't stable in the model, it has no magnons.", "The response is on a k-mesh of 135 points, with a smearing of 0.05 eV. The DFT code warned that this smearing is too wide for a gap on that mesh, so the couplings may be far from those at 0 K.", "Moments on 4d and 5d elements, here Ta, often shrink when they're turned far, which this model leaves out.", "The remaining notes are on the crystal's structure and ground state.", "In its magnetic order, a distortion shifts atoms by up to 0.01 Å, which is averaged out in the structure that is given.", "Calculated moments can open a gap as narrow as this crystal's in one that is really a metal, as r²SCAN's do in TaSe₂, though a real gap may also be wider."]}, "run_times": {"this_property": ["r²SCAN single point (12 atoms, 81 k-points, spin-polarised, light settings): 36 s on 4 vCPUs (AMD EPYC).", "r²SCAN single point with exchange couplings (12 atoms, 135 k-points, spin-polarised): 20 min on 16 vCPUs (Intel Xeon).", "UppASD, classical Heisenberg Monte Carlo temperature scan with the model's ground state (2 spins and 92 couplings per cell, supercells of some thousands of spins): 6.7 min on 2 vCPUs (AMD EPYC).", "Together these used 5.6 vCPU-hours."]}}